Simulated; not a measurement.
{"formula": "CuGaS2", "space_group": "I-42d", "property": "surface energy and band edges", "of": {"face": "(1 0 1)", "terminations": ["Cu, with S at 0.59 Å and Cu at 1.19 Å beneath it as cut", "S, with Ga at 0.59 Å, S at 1.19 Å and Ga at 1.78 Å beneath it as cut"]}, "method": {"name": "r²SCAN on a slab, with HSE06 for the band edges that are marked so", "program": "dft", "known_error": "In our tests on ten faces, ionisation energies were on average 0.4 eV off in HSE06 and 0.8 in r²SCAN, and up to 1.1 and 1.7 too low (MgO), and seven faces' affinities 0.3 and 0.4 eV off on average, and up to 0.9 and 1.2; the surface energy is untested."}, "notes": ["The cut breaks 9.6 Cu–S (2.29 Å) and 3.2 Ga–S (2.29 Å) bonds per nm², for the two new faces together.", "The slab's two sides differ, so its energy and stress are their means, and any pair of numbers is in the order of the terminations.", "The slab is bare and stoichiometric. A learned potential (PET-OMat) chose its cut and starting positions, from which r²SCAN relaxed it, with its middle held. A reconstruction may have been missed.", "The remaining notes are on the crystal's structure and ground state.", "r²SCAN puts Cu's and Ag's filled d levels too high, so such a compound's gap is typically 0.6 to 1.1 eV too narrow, and can close."], "structure": {"cell": {"a": 5.319, "c": 10.513}, "sites": [["Cu", "4a", 0, 0, 0], ["Ga", "4b", 0, 0, 0.5], ["S", "8d", 0.2501, 0.25, 0.125]], "relaxed_in": "r²SCAN", "starting_structure": "a measured one from the Crystallography Open Database", "slab": {"atoms": 40, "thickness_A": 23.7, "surface_cell": {"a": 5.32, "b": 6.46, "gamma": 114.3}}}, "values": {"mean_surface_energy_J_per_m2": 0.59, "ionisation_energy_eV": [5.21, 5.4], "electron_affinity_eV": [3.96, 4.14], "ionisation_energy_hse06_eV": [5.85, 6.01], "electron_affinity_hse06_eV": [3.7, 3.86], "mean_tensile_surface_stress_averaged_over_directions_N_per_m": -0.1, "outer_atoms_move_out_from_slab_middle_A": [{"Cu": -0.81}, {"S": -0.02}]}, "ground_state": {"method": "r²SCAN", "program": "dft", "energy_above_hull_meV_per_atom": 0, "magnetic_order": "none"}, "run_times": {"this_property": ["The learned potential PET-OMat, first guess at the structure, which DFT may not use (8 atoms): 7 s on 4 vCPUs (AMD EPYC).", "The learned potential PET-OMat, screening and relaxations of candidate slabs, 3 runs (at most 128 atoms): from 40 s (1 face) to 5.0 min (13 faces) on 16 vCPUs, summing to 6.5 min.", "r²SCAN relaxation in a fixed cell, 6 runs (cell with vacuum): from 46 s (24 atoms, 12 k-points, 6 steps) to 12 min (72 atoms, 8 k-points, 5 steps) on 16 vCPUs (AMD EPYC), summing to 20 min.", "r²SCAN single point, 7 runs: from 5 s (8 atoms, 96 k-points) to 67 s (48 atoms, 3 k-points, cell with vacuum) on 4 vCPUs (AMD EPYC), summing to 2.5 min.", "r²SCAN single point, 6 runs (cell with vacuum): from 13 s (24 atoms, 16 k-points) to 1.9 min (72 atoms, 8 k-points) on 16 vCPUs (AMD EPYC), summing to 5.2 min.", "r²SCAN single point with band energies, 3 runs (cell with vacuum): from 73 s (40 atoms, 16 k-points, bands at 20 k-points) to 12 min (72 atoms, 8 k-points, bands at 18 k-points) on 16 vCPUs (AMD EPYC), summing to 15 min.", "r²SCAN single point with band energies, 2 runs (8 atoms, bands at 1 k-point): 3 s (75 k-points) and 4 s (5×5×5 k-mesh) on 4 vCPUs (AMD EPYC).", "HSE06 single point, 4 runs: from 55 s (8 atoms, 5×5×5 k-mesh) to 27 min (48 atoms, 3 k-points, cell with vacuum) on 16 vCPUs, summing to 34 min.", "Together these used 22 vCPU-hours.", "These runs were for 3 cuts of its faces together."]}}